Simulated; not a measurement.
{"formula": "Y6PdSi2", "space_group": "P-62m", "property": "Bader charges", "method": {"name": "r²SCAN, with Bader's analysis of the density", "program": "our DFT code", "known_error": "In our tests on over 100 crystals, our DFT code's and VASP's mean charges of an element differed by 0.01 e in the median, and by about 0.3 e at most, in perchlorates, where our DFT code's match a calculation with all the electrons."}, "notes": ["Sites are numbered by element in the order of the structure's list, and are given only where an element's atoms differ by 0.05 e or more.", "A Bader charge is not an oxidation state: in a salt it's usually smaller, and in an alloy it also counts how the atoms share the space.", "Our own script averages the atoms' charges, and gives any maximum of the density on a bond between two like atoms of a non-metal or metalloid to those atoms.", "Electrons between the atoms, as in an electride, count as an atom's unless the density has a maximum there.", "The remaining notes are on the crystal's structure and ground state.", "r²SCAN can give a metal moments that are too large, or that the real one lacks, and can choose the wrong order."], "structure": {"cell": {"a": 7.965, "c": 4.188}, "sites": [["Y", "3f", 0.4083, 0, 0], ["Y", "3g", 0.7408, 0, 0.5], ["Pd", "1a", 0, 0, 0], ["Si", "2d", "1/3", "2/3", 0.5]], "relaxed_in": "r²SCAN", "starting_structure": "a calculated one from the Open Quantum Materials Database"}, "values": {"mean_charges_e": {"Y": 1.3, "Pd": -2.94, "Si": -2.44}, "charges_of_unlike_sites_e": {"Y1": 1.34, "Y2": 1.27}, "mean_basin_volumes_Å3": {"Y": 19.6, "Pd": 38.2, "Si": 37.2}}, "ground_state": {"method": "r²SCAN", "program": "our DFT code", "energy_above_hull_meV_per_atom": 72, "magnetic_order": "ferromagnetic"}, "run_times": {"this_property": ["Our DFT code, r²SCAN single point with Bader charges (9 atoms, 576 k-points, spin-polarised): 63 s on 16 vCPUs (Intel Xeon)."]}}